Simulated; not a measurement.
{"formula": "Nb8O3(PO4)(P2O7)7", "space_group": "P1", "property": "band gap", "method": {"name": "HSE06, without phonons or spin–orbit coupling", "program": "dft", "known_error": "In our one test on a magnet of a 4d or 5d metal HSE06's gap was about 2 eV wider than the measured one, and in 44 magnetic insulators of 3d metals it missed by 0.7 eV on average."}, "notes": ["The least direct gap is taken within one spin.", "An atomic sphere holds only a third to three quarters of a 4d or 5d ion's spin.", "Coordinates of k are in the reciprocal axes of the conventional cell.", "The remaining notes are on the crystal's structure and ground state.", "r²SCAN can choose the wrong magnetic order, or give one to a crystal that really has none."], "caution": "Some of these results are doubtful; see the notes after them.", "values": {"band_gap_eV": 1.26, "gap_type": "between opposite spins", "valence_top_at": "zone-boundary point k = (0.5, 0.5, 0)", "conduction_bottom_at": "Γ", "least_direct_gap_eV": 1.32, "least_direct_gap_at": "zone-boundary point k = (0, 0.5, 0)", "sizes_of_the_largest_moments_within_atomic_spheres_μB": {"Nb": 0.49}}, "structure": {"cell": {"a": 11.319, "b": 11.4, "c": 11.521, "alpha": 61.25, "beta": 60.8, "gamma": 60.7}, "sites": [["Nb", "1a", 0, 0, 0], ["Nb", "1a", 0.0012, 0.0059, 0.4982], ["Nb", "1a", 0.0019, 0.4971, 0.4991], ["Nb", "1a", 0.0141, 0.5006, 0.002], ["Nb", "1a", 0.4806, 0.0195, 0.0043], ["Nb", "1a", 0.4927, 0.4851, 0.9999], ["Nb", "1a", 0.4963, 0.0015, 0.5002], ["Nb", "1a", 0.4977, 0.4996, 0.5035], ["P", "1a", 0.0683, 0.8157, 0.8059], ["P", "1a", 0.1912, 0.6936, 0.1906], ["P", "1a", 0.2078, 0.3766, 0.7129], ["P", "1a", 0.2161, 0.2069, 0.3772], ["P", "1a", 0.2991, 0.8035, 0.294], ["P", "1a", 0.3166, 0.0535, 0.8149], ["P", "1a", 0.3895, 0.704, 0.7127], ["P", "1a", 0.6071, 0.2972, 0.2896], ["P", "1a", 0.6825, 0.6905, 0.9395], ["P", "1a", 0.6829, 0.9431, 0.1858], ["P", "1a", 0.6981, 0.1972, 0.7114], ["P", "1a", 0.7886, 0.6201, 0.2916], ["P", "1a", 0.7921, 0.7953, 0.6141], ["P", "1a", 0.8105, 0.3068, 0.8109], ["P", "1a", 0.9298, 0.1909, 0.1902], ["O", "1a", 0.0123, 0.0766, 0.1217], ["O", "1a", 0.0762, 0.806, 0.1228], ["O", "1a", 0.0845, 0.8786, 0.6502], ["O", "1a", 0.1116, 0.3402, 0.4256], ["O", "1a", 0.1169, 0.1171, 0.4342], ["O", "1a", 0.1213, 0.4545, 0.8184], ["O", "1a", 0.1296, 0.4033, 0.6238], ["O", "1a", 0.1317, 0.6142, 0.3426], ["O", "1a", 0.1522, 0.4872, 0.0333], ["O", "1a", 0.1525, 0.8817, 0.383], ["O", "1a", 0.2017, 0.997, 0.8543], ["O", "1a", 0.2266, 0.7471, 0.8112], ["O", "1a", 0.2431, 0.2143, 0.8063], ["O", "1a", 0.2683, 0.781, 0.1868], ["O", "1a", 0.2974, 0.5984, 0.1021], ["O", "1a", 0.2999, 0.2321, 0.2293], ["O", "1a", 0.314, 0.1202, 0.4731], ["O", "1a", 0.3446, 0.1756, 0.0039], ["O", "1a", 0.3516, 0.4036, 0.6217], ["O", "1a", 0.3686, 0.6613, 0.3848], ["O", "1a", 0.3907, 0.8973, 0.2028], ["O", "1a", 0.3954, 0.9722, 0.9189], ["O", "1a", 0.4065, 0.6169, 0.637], ["O", "1a", 0.4207, 0.8422, 0.6069], ["O", "1a", 0.4254, 0.0501, 0.6691], ["O", "1a", 0.4574, 0.3737, 0.9732], ["O", "1a", 0.4752, 0.6354, 0.8089], ["O", "1a", 0.5217, 0.3704, 0.1924], ["O", "1a", 0.5627, 0.6341, 0.9973], ["O", "1a", 0.5762, 0.9484, 0.332], ["O", "1a", 0.5779, 0.1573, 0.3922], ["O", "1a", 0.5885, 0.3819, 0.3687], ["O", "1a", 0.6054, 0.0213, 0.0813], ["O", "1a", 0.61, 0.1001, 0.8038], ["O", "1a", 0.6259, 0.3397, 0.623], ["O", "1a", 0.644, 0.5955, 0.3865], ["O", "1a", 0.6437, 0.811, 0.9863], ["O", "1a", 0.6839, 0.8765, 0.5352], ["O", "1a", 0.702, 0.7672, 0.7701], ["O", "1a", 0.7065, 0.4016, 0.9008], ["O", "1a", 0.7337, 0.218, 0.8162], ["O", "1a", 0.7542, 0.7821, 0.1958], ["O", "1a", 0.7698, 0.2564, 0.1899], ["O", "1a", 0.7986, 0.9998, 0.144], ["O", "1a", 0.8228, 0.5746, 0.951], ["O", "1a", 0.8432, 0.1222, 0.6178], ["O", "1a", 0.8659, 0.3884, 0.6588], ["O", "1a", 0.8678, 0.5411, 0.1878], ["O", "1a", 0.8707, 0.5948, 0.3768], ["O", "1a", 0.8796, 0.8863, 0.5718], ["O", "1a", 0.8903, 0.6568, 0.5815], ["O", "1a", 0.9184, 0.131, 0.3446], ["O", "1a", 0.9276, 0.1952, 0.8761], ["O", "1a", 0.9848, 0.9274, 0.8779], ["O", "1a", 0.9956, 0.306, 0.1094], ["O", "1a", 0.9971, 0.7058, 0.8777]], "relaxed_in": "r²SCAN", "starting_structure": "a calculated one from the Materials Project"}, "ground_state": {"method": "r²SCAN", "program": "dft", "energy_above_hull_meV_per_atom": 26, "band_gap_eV": 0.21, "magnetic_order": "ferromagnetic"}, "notes_on_the_results": {"notes": ["The valence top is in the majority spin, and the conduction bottom in the other.", "HSE06 can hold up moments and open a false gap in a compound of a 4d or 5d metal that is really a metal, as many ruthenates and molybdates are.", "The remaining notes are on the crystal's structure and ground state.", "The crystal's relaxation began in space group R3 with 79 atoms in the primitive cell, and didn't keep that symmetry."]}, "run_times": {"this_property": ["HSE06 single point with band energies, 2 runs (79 atoms, 4 k-points, spin-polarised): 4.1 min (bands at 7 k-points) and 7.6 min (bands at 8 k-points) on 32 vCPUs (Intel Xeon)."]}}